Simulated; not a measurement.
{"subject": "Si₃Ge with Pb on 12.5% of the Ge sites (1.5×10²¹ cm⁻³)", "series": ["Dopants on 12.5% of the Ge sites of Si₃Ge (1.5×10²¹ cm⁻³)", "Pb on Ge in Si₃Ge"], "host": {"name": "Si₃Ge", "space_group": "P-4m2", "conventional_vectors_ang": {"a": [0.0, -3.886, 0.0], "b": [3.886, 0.0, 0.0], "c": [0.0, 0.0, 5.493]}, "about": "Its lattice was relaxed beforehand in our DFT code, with r²SCAN. It's an ordered model of an alloy whose real crystals are usually disordered.", "conduction_edge_at": "M", "valence_edge_at": "Γ"}, "cell": {"about": "One neutral dopant in a periodic cell with the undoped lattice, so the dopants form an ordered array, all of them substitutional, with no pairs, clusters or compensating defects. It doesn't show whether so much can be dissolved, or how much of it would be active in a real sample. In particular, one neutral dopant can't form a negative DX centre by taking another's electron.", "formula": "Ge7Si24Pb", "nearest_dopants_apart_ang": 9.5, "vectors_ang": [[0.0, 7.771, 5.493], [7.771, 0.0, -5.493], [0.0, 7.771, -5.493]]}, "structure": {"method": "r²SCAN in VASP 6.6.1 (our patched build), on a k-mesh of 3×3×3, through Γ, with our own optimiser. PBEsol first relaxed 6 starts with no symmetry in a cell of 64 atoms: the dopant on its site, with its neighbours moved out or in, with a bond broken in either of two ways, and shaken. r²SCAN then relaxed the lowest few there, each with the symmetry that it nearly had, and the best once more with no symmetry and a bond stretched. The lowest, and up to three others that might be lower at this concentration, were then relaxed in this cell. A form with less symmetry is taken only if it's lower by about 0.03 eV. In r²SCAN, a dopant whose valence differs from the replaced atom's began with a moment, and unless one is given lost it, or was lower without it. A hybrid's own relaxation, which wasn't run, might trap a carrier that this leaves free.", "site": "Ge site, beside 4 Si", "point_group": "-42m", "keeps_the_site's_symmetry": true, "dopant's_move_ang": 0.0, "bonds_ang": ["Si 2.571", "Si 2.571", "Si 2.571", "Si 2.571"], "the_replaced_atom's_bonds_ang": ["Si 2.396", "Si 2.396", "Si 2.396", "Si 2.396"], "atoms_near_the_dopant_ang": ["Pb 0.000 0.000 0.000", "Si 0.000 2.084 1.504", "Si -2.084 0.000 -1.504", "Si 2.084 0.000 -1.505", "Si 0.000 -2.085 1.505", "Ge 0.000 3.923 -0.002", "Ge 3.923 0.000 0.002", "Ge 0.000 -3.923 -0.002", "Ge -3.923 0.000 0.002", "Si 1.959 1.964 2.775", "Si -1.964 -1.959 -2.775", "Si 1.964 -1.959 -2.775", "Si -1.964 1.959 -2.775", "Si 1.964 1.959 -2.775", "Si -1.959 -1.964 2.775", "Si 1.959 -1.964 2.775", "Si -1.959 1.964 2.775"]}, "lattice_strain": {"method": "r²SCAN in VASP 6.6.1 (our patched build): the doped cell's stress, less the undoped cell's and corrected for the plane waves' cutoff and the forces left on its atoms, over the host's stiffness. This is the strain that would free the cell, to first order, averaged over the dopant's orientations. It includes the free carriers' own effect. The bands below are at the undoped lattice, and the gap's further change is the undoped host's under this strain, in r²SCAN.", "known_error": "Against measured lattices, for 17 dopants in Si, Ge, diamond, GaAs, GaSb and two oxides, the median error in the strain over the dopants' density was 0.25 Å³, or 9%, with every sign right, which passed our check. In those oxides, Nb's in SrTiO₃ was 1% too large, and Sn's in In₂O₃ 37% too small. It has no layered host.", "mean_linear_strain_percent": 0.652, "by_axis_percent": {"across c": 0.641, "along c": 0.675}, "linear_strain_over_the_dopants'_density_ang3": 4.33, "gap's_further_change_eV": 0.037}, "bands": {"method": "Each method is a self-consistent run in VASP 6.6.1 (our patched build) on the structure above, with a Gaussian smearing of 0.08 eV and no spin–orbit coupling. Our own script unfolds its orbitals by projecting them on the host's Bloch states. A doped cell's band edge is where most of the weight of the host's edge state has gone, so the dopant's own states may lie in the gap beyond it. Where the dopant splits degenerate states, an edge or valley is the mean of those that fold onto one k-point of the cell. Changes are from the same cell with no dopant, and an edge's own shift is against the mean potential at the cores of the host's atoms beyond the dopant's neighbours. A share on an atom is that of the weight within all the atoms' spheres. Carriers count as free where over half of their orbital (or 35%, if that gives a whole number of them) lies on the host's few states nearest the edge, or nearly all on its nearest dozen, and the edge itself holds some. Two filled orbitals that share one such state evenly count as one. The plane waves reach 330 eV, with the PAW files Ge_GW, Pb_d_GW and Si_GW. HSE06 takes Pb_d for the dopant. The array folds host states near the conduction edge onto each other, and the dopant's self-consistent potential mixes them. The scattering potential is the root-mean-square matrix element between those that first become nearly level, about 0.20 eV from the edge and 1.14 Å⁻¹ apart, times the cell's volume. Where a second band is nearly level at the same wavevector, the mean includes the element with it too, which may be zero by symmetry. In the Born approximation the rate of scattering between them goes as its square. It isn't a mobility, and says nothing of scattering between other states. It's left out where the dopant mixes them strongly with further levels.", "known_error": "For 11 isovalent dopants in tetrahedral hosts and In₂O₃, HSE06's change of gap, with the lattice free, always had the measured sign, and a median error of 0.02 eV, or 18% (15 to 34% in the meta-GGAs). It missed our check on the differences between one host's dopants. In our tests on F in ZnO and Al in Si, a cutoff of 620 eV with finer grids moved the meta-GGAs' change of gap, Fermi level and mass by at most 1%. For Al in 54 atoms of Si, a finer k-mesh moved HSE06's by 3%, 1% and under 1%. The array's shape matters. For 147 dopants in two shapes of cell, scaled to one concentration, r²SCAN's change of gap differed by a median of 0.012 eV (28% of it), and for one in ten by over 0.04 eV, or more than its own size.", "HSE06, a screened hybrid": {"k_mesh": "2×2×2, shifted off Γ", "spin": "It was run without spin.", "outcome": "It gives no free carriers.", "undoped_gap_eV": 0.905, "gap_change_eV": -0.217, "conduction_edge": {"shift_eV": -0.111, "weight_kept_percent": 93, "on_the_dopant_percent": 8.3}, "valence_edge": {"shift_eV": 0.107, "weight_kept_percent": 94, "on_the_dopant_percent": 7.9}, "gap_between_the_cell's_filled_and_empty_bands_at_the_k_points_run_eV": 0.688, "next_valleys": [{"band": "conduction", "at": "0.33 of the way from Γ to Z", "from_the_edge_when_undoped_eV": 0.18, "change_eV": 0.102}], "conduction_band_at_the_level_that_one_electron_for_each_dopant_would_reach": {"slope_over_the_undoped_band's": 1.02, "at_each_pair_of_k_points": [1.08, 1.0, 1.01, 1.01], "with_only_the_seven_nearest_put_down_to_the_array": 1.01, "with_the_array's_own_slowing": 1.01, "weight_kept_percent": 98, "on_the_dopant_percent": 5.1, "mostly_in_its_shell": "s", "on_the_replaced_atom_when_undoped_percent": 4.4}, "scattering_potential_for_electrons_eV_ang3": 49.0}, "r²SCAN, a meta-GGA": {"k_mesh": "6×6×6, shifted off Γ", "spin": "It was run without spin.", "outcome": "It gives no free carriers.", "undoped_gap_eV": 0.553, "gap_change_eV": -0.205, "conduction_edge": {"shift_eV": -0.103, "weight_kept_percent": 92, "on_the_dopant_percent": 9.2}, "valence_edge": {"shift_eV": 0.103, "weight_kept_percent": 94, "on_the_dopant_percent": 7.8}, "gap_between_the_cell's_filled_and_empty_bands_at_the_k_points_run_eV": 0.347, "next_valleys": [{"band": "conduction", "at": "0.33 of the way from Γ to Z", "from_the_edge_when_undoped_eV": 0.189, "change_eV": 0.097}], "conduction_band_at_the_level_that_one_electron_for_each_dopant_would_reach": {"slope_over_the_undoped_band's": 1.02, "at_each_pair_of_k_points": [1.07, 1.0, 1.01, 1.01], "with_only_the_seven_nearest_put_down_to_the_array": 1.01, "with_the_array's_own_slowing": 1.01, "weight_kept_percent": 97, "on_the_dopant_percent": 5.5, "mostly_in_its_shell": "s", "on_the_replaced_atom_when_undoped_percent": 4.4}, "scattering_potential_for_electrons_eV_ang3": 48.0}, "TASK, a meta-GGA made for band gaps": {"k_mesh": "6×6×6, shifted off Γ", "spin": "It was run without spin.", "outcome": "It gives no free carriers.", "undoped_gap_eV": 0.756, "gap_change_eV": -0.241, "conduction_edge": {"shift_eV": -0.131, "weight_kept_percent": 92, "on_the_dopant_percent": 9.6}, "valence_edge": {"shift_eV": 0.11, "weight_kept_percent": 95, "on_the_dopant_percent": 7.8}, "gap_between_the_cell's_filled_and_empty_bands_at_the_k_points_run_eV": 0.515, "next_valleys": [{"band": "conduction", "at": "0.33 of the way from Γ to Z", "from_the_edge_when_undoped_eV": 0.254, "change_eV": 0.111}], "conduction_band_at_the_level_that_one_electron_for_each_dopant_would_reach": {"slope_over_the_undoped_band's": 1.02, "at_each_pair_of_k_points": [1.07, 1.01, 1.01, 1.01], "with_only_the_seven_nearest_put_down_to_the_array": 1.01, "with_the_array's_own_slowing": 1.01, "weight_kept_percent": 96, "on_the_dopant_percent": 6.1, "mostly_in_its_shell": "s", "on_the_replaced_atom_when_undoped_percent": 4.5}, "scattering_potential_for_electrons_eV_ang3": 59.0}, "LAK, a meta-GGA made for gaps and bonding": {"k_mesh": "6×6×6, shifted off Γ", "spin": "It was run without spin.", "outcome": "It gives no free carriers.", "undoped_gap_eV": 0.929, "gap_change_eV": -0.235, "conduction_edge": {"shift_eV": -0.116, "weight_kept_percent": 91, "on_the_dopant_percent": 9.7}, "valence_edge": {"shift_eV": 0.119, "weight_kept_percent": 93, "on_the_dopant_percent": 8.3}, "gap_between_the_cell's_filled_and_empty_bands_at_the_k_points_run_eV": 0.694, "next_valleys": [{"band": "conduction", "at": "0.33 of the way from Γ to Z", "from_the_edge_when_undoped_eV": 0.156, "change_eV": 0.103}], "conduction_band_at_the_level_that_one_electron_for_each_dopant_would_reach": {"slope_over_the_undoped_band's": 1.02, "at_each_pair_of_k_points": [1.08, 1.0, 1.01, 1.01], "with_only_the_seven_nearest_put_down_to_the_array": 1.01, "with_the_array's_own_slowing": 1.01, "weight_kept_percent": 97, "on_the_dopant_percent": 5.7, "mostly_in_its_shell": "s", "on_the_replaced_atom_when_undoped_percent": 4.4}, "scattering_potential_for_electrons_eV_ang3": 50.0}, "agreement": "The methods agree on the number of free carriers. At the undoped lattice the gap narrows in HSE06, r²SCAN, TASK and LAK."}, "repeat_in_a_second_code": {"method": "This case was drawn to be run in PBEsol in both VASP and Quantum ESPRESSO 7.5 (PseudoDojo's norm-conserving potentials, at 90 Ry), on the same structure and k-points. That tests the programs and potentials, and not the functional or our unfolding, since both take VASP's weights. Nor are these strains predictions, as the atoms aren't at rest in PBEsol.", "gap_change_eV": {"VASP": -0.185, "Quantum ESPRESSO": -0.184, "difference_percent": 1}, "conduction_band's_slope_over_the_undoped_one's": {"VASP": 1.015, "Quantum ESPRESSO": 1.015, "difference_percent": 0}, "scattering_potential_for_electrons_eV_ang3": {"VASP": 46, "Quantum ESPRESSO": 46, "difference_percent": 0}, "linear_strain_over_the_dopants'_density_ang3": {"VASP": 3.93, "Quantum ESPRESSO": 3.98, "difference_percent": 1}}, "run_times": ["PBEsol bands of the doped cell in Quantum ESPRESSO (32 atoms): 233 s on 32 vCPUs (Intel Xeon).", "PBEsol bands of the undoped cell in Quantum ESPRESSO (32 atoms): 286 s on 32 vCPUs (AMD EPYC)."]}